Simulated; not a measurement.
{"property": "adsorption energy", "adsorbate": "C2H6", "adsorbate_name": "ethane", "adsorbate_formula": "C2H6", "surface": "bare NiAl(110)", "series": ["Adsorption of ethyl compounds, EtX, on bare NiAl(110), changing the head group X", "Adsorption of the C2 hydrocarbons on bare NiAl(110), changing the order of the C–C bond", "Adsorption of C2H6 on bare silicides and aluminides, changing the compound"], "definition": "The energy of the slab with one adsorbate, less those of the relaxed clean slab and the free adsorbate, so that a negative one means binding. It has no zero-point, thermal or spin–orbit term.", "method": "Plane-wave PAW DFT, with a dipole correction and Gaussian smearing of 0.2 eV, extrapolated to none. r²SCAN+rVV10 relaxed the slabs at a cutoff of 570 eV with a shifted 2×2 mesh, and their energies are single points with a Γ-centred 3×3 mesh. rev-vdW-DF2 and vdW-DF2 each relaxed the lowest structure and its references again, with no search of its own (so a looser form may be lower in it) and with the slab scaled to its own lattice, at 510 eV (570 for vdW-DF2). The free adsorbate is in a box, at Γ with 0.01 eV of smearing. The DFT code's cutoffs are the middle of a smooth edge, and its single points have its search for lower electronic states. The slab's runs have no spin.", "slab": "The slab was cut from the bulk crystal, with 4 atomic layers. The lowest 2 are held at the bulk's places. Its cell has 32 Ni and 32 Al, and one adsorbate on one side, which is 1.08 per nm².", "search": "The learned potential PET-MAD with D3 and another learned potential proposed poses from 240 starts and 48 further moves. DFT took a few steps in 10 trials, and went on to relax 4. The search was for the whole molecule, and didn't look for its reactions, whose products may lie much lower. Starts were put in contact, so a barrier may lie between the gas and a structure here.", "known_errors": "Against 16 measured energies of NH₃ and small organic molecules on Cu, Ag, Au and Pt, r²SCAN+rVV10 failed our check. It missed them by 0.22 eV on average (31% of their mean), always binding too strongly, and changes between like cases by 0.22 eV (42%). The other methods' errors in the energies were 11% in rev-vdW-DF2, 34% in vdW-DF2 and 55% in RPBE (4 cases). Against the RPA on its own structures, on Cu, Ru, Mo and TiN, r²SCAN+rVV10 bound molecules more strongly by 0.42 eV on average (44%, in 38 cases), and atoms and radicals by 0.45 eV (12%, in 17). rev-vdW-DF2 did so by 21% and 13%. In 70 random cases, two searches that were at least as thorough as this one differed by over 0.05 eV in five (by up to 1.2 eV, or about 50%), and in a sixth only one of them found a minimum with the molecule whole. So a lower structure is missed in a few per cent or more. In 25 cases, 1.3 to 2 times the area moved the energy by 0.02 eV on average (1%), and 0.19 at most. On ten metallic faces two more held layers moved CO's and O's energies by 0.06 eV on average (2%), and by 0.13 at most.", "adsorption_energy_eV": {"r²SCAN+rVV10": -0.21, "rev-vdW-DF2": -0.19, "vdW-DF2": -0.19}, "agreement": "The 3 functionals agree on the sign. They span 0.02 eV, or 10% of r²SCAN+rVV10's value.", "in_r²SCAN+rVV10": {"geometry": {"about": "A bond here is a distance within 0.4 Å of the sum of two covalent radii, or 0.3 Å with H.", "binding": "No atom of it is within bonding distance of the surface, and it has no ordinary hydrogen bond.", "pair_that_comes_nearest_to_a_bond_ang": {"adsorbate H to surface Ni": 2.84}, "height_of_its_lowest_C_over_the_outermost_Al_and_Ni_ang": 3.69, "its_most_changed_bonds_free_and_adsorbed_ang": {"C–H": [[1.091, 1.095], [1.091, 1.094], [1.091, 1.094], [1.091, 1.092]], "C–C": [[1.522, 1.521]]}, "largest_move_in_the_slab_but_for_H_ang": {"Al": 0.01}, "shortest_distance_to_its_periodic_images_ang": 7.16}, "parts_of_the_energy_eV": {"straining_the_slab": 0.0, "straining_the_adsorbate": 0.0, "joining_the_two_in_those_shapes": -0.21}, "rVV10's_term_within_the_whole_eV": -0.15, "bader_charges_e": {"net_on_the_adsorbate's_atoms": -0.04}, "dipole_of_the_free_adsorbate_debye": 0.0, "work_function_clean_and_covered_eV": [4.87, 4.76], "d_band_centre_of_the_clean_site_from_the_fermi_level_eV": {"Ni": -1.65}, "structure": {"about": "In Å, from the slab's nearest atom, with z along the outward normal.", "cell_ang": [[11.43, 0.0, 0.0], [-5.715, 8.082, 0.0], [0.0, 0.0, 27.0]], "adsorbate": ["C 1.81 -0.87 3.78", "C 0.55 -0.02 3.82", "H 2.54 -0.46 3.08", "H 1.59 -1.90 3.47", "H 2.29 -0.93 4.76", "H 0.07 0.03 2.84", "H 0.77 1.01 4.12", "H -0.18 -0.42 4.53"], "nearest_atoms_of_the_slab": ["Ni 0.00 0.00 0.00", "Ni 2.86 0.00 0.00", "Al 1.43 -2.02 0.18", "Al 1.43 2.02 0.19", "Al -1.43 2.02 0.19", "Al -1.43 -2.02 0.19", "Al 4.29 -2.02 0.19", "Ni -2.86 0.00 0.00", "Al 4.29 2.02 0.19", "Ni 2.86 -4.04 -0.01"]}}, "as_the_other_functionals_relaxed_it": {"rev-vdW-DF2": {"lattice_longer_by_percent": 0.8, "distance_from_its_H_to_Ni_ang": 2.91}, "vdW-DF2": {"lattice_longer_by_percent": 2.8, "distance_from_its_H_to_Ni_ang": 3.1}}, "orbital_levels_from_the_vacuum_eV": {"about": "An empty level within 1.2 eV of the vacuum is left out.", "r²SCAN+rVV10": {"free_adsorbate": {"highest_filled": -8.42}}}, "runs_below": "They are those on the slab with its adsorbate, and any that ran out of memory. The references' had like inputs, and are left out with their warnings. The first steps were stopped after six on purpose, which the DFT code can call a failure.", "run_times": ["relaxations with a learned potential, and not DFT (72 atoms): 18 s on one shared H100.", "search for poses with the learned potential PET-MAD-S 1.6.0 and D3 (72 atoms): 583 s on 16 vCPUs (Intel Xeon).", "r²SCAN+rVV10 first steps from several poses in the DFT code, 3 runs (72 atoms): 243 to 527 s each on 8 vCPUs (AMD EPYC).", "r²SCAN+rVV10 relaxation, 4 runs (72 atoms): 53 to 98 s each on 8 vCPUs (AMD EPYC, Intel Xeon).", "r²SCAN+rVV10 single point, 4 runs (72 atoms): 347 to 643 s each on 8 vCPUs (Intel Xeon).", "rev-vdW-DF2 relaxation (72 atoms): 142 s on 8 vCPUs (Intel Xeon).", "rev-vdW-DF2 single point (72 atoms): 50 s on 8 vCPUs (AMD EPYC).", "vdW-DF2 relaxation (72 atoms): 547 s on 8 vCPUs (AMD EPYC).", "vdW-DF2 single point (72 atoms): 81 s on 8 vCPUs (AMD EPYC)."]}